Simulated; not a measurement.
{"formula": "RbK2IF8", "space_group": "I-4m2", "property": "relaxed structure and formation energy", "method": {"name": "r²SCAN", "program": "dft", "known_error": "On oxides and halides in our tests, it missed measured formation enthalpies by 0.07 eV per atom and volumes by 1% on average. Its competing phases and elements may have used any of our builds. Put on one zero, their energies agreed within 0.13 meV per atom in nine of ten, but about one magnetic run in fifty ended in another state."}, "notes": ["A learned potential took the relaxation's first steps, and DFT finished it. No distortion of lower symmetry was looked for, except any that an order of spins or orbitals brings, so the crystal may be unstable against one.", "The values with spin–orbit coupling rest on a further run, with no atom moved. All the others leave it out.", "The hull is built from a list of measured and predicted phases of these elements, in the same method. Most of those were relaxed by a learned potential and then loosely by DFT, which in a few left the potential's cell as it was.", "A label such as K1 counts that element's sites, in the structure's order.", "The formation energy is relative to bcc Rb, bcc K, solid I₂ and F₂ molecules.", "Our list of phases has no other structure of this formula, so none was compared.", "The gap of a halide in r²SCAN is typically 25 to 35% too narrow, by our tests.", "With spin–orbit coupling a gap in r²SCAN is usually too narrow, so it needn't be nearer the real one than the gap without."], "values": {"formation_energy_eV_per_atom": -2.326, "energy_above_hull_meV_per_atom": 41, "cohesive_energy_eV_per_atom": 3.22, "band_gap_eV": 4.58, "gap_is_direct": false, "least_direct_gap_eV": 4.72, "density_g_per_cm3": 3.53, "volume_Å3_per_atom": 17.36, "magnetic_order": "none", "formation_energy_with_spin_orbit_eV_per_atom": -2.318, "band_gap_with_spin_orbit_eV": 4.08, "least_direct_gap_with_spin_orbit_eV": 4.19, "dimensions_of_bonding": 3, "is_polar": false, "nearest_neighbours_Å": {"I–F": 2.13, "K–F": 2.73, "Rb–F": 2.76}, "neighbours": {"Rb": "8 F at 2.76 Å [distorted RbF₈ cube]", "K1": "8 F at 2.74 Å [distorted KF₈ cube]", "K2": "8 F at 2.73 Å [distorted KF₈ cube]", "I": "8 F at 2.13 Å [IF₈ cube]", "F": "1 I at 2.13 Å, 2 K at 2.73 and 2.74 Å and 1 Rb at 2.76 Å"}, "lowest_mixture_of_other_formulas": [{"formula": "K2IF7", "space_group": "C2/c", "share_of_atoms": 0.556, "formation_energy_eV_per_atom": -2.247, "structure_is_from": "Alexandria"}, {"formula": "Rb3IF8", "space_group": "P6_3mc", "share_of_atoms": 0.333, "formation_energy_eV_per_atom": -2.378, "structure_is_by_analogy": true}, {"formula": "KF", "space_group": "Fm-3m", "share_of_atoms": 0.111, "formation_energy_eV_per_atom": -2.929, "structure_is_from": "the Materials Project"}], "energy_above_that_mixture_meV_per_atom": 41}, "structure": {"cell": {"a": 5.91, "c": 11.932}, "sites": [["Rb", "2a", 0, 0, 0], ["K", "2b", 0, 0, 0.5], ["K", "2c", 0, 0.5, 0.25], ["I", "2d", 0, 0.5, 0.75], ["F", "16j", 0.206, 0.2897, 0.6471]], "relaxed_in": "r²SCAN", "before_relaxation": {"source": "a calculated one from the Alexandria database", "space_group": "I-4m2", "cell": {"a": 6.01, "c": 12.057}, "sites": [["Rb", "2a", 0, 0, 0], ["K", "2b", 0, 0, 0.5], ["K", "2c", 0, 0.5, 0.25], ["I", "2d", 0, 0.5, 0.75], ["F", "16j", 0.2048, 0.2912, 0.6471]]}}, "notes_on_the_results": {"notes": ["No moments survive from a start with parallel spins.", "The band gap is indirect, from the zone-boundary point k = (0.5, 0.5, 0.5) to the zone-boundary point k = (0, 0, 1). The least direct gap lies at the zone-boundary point k = (0, 0, 1). Here k is in the reciprocal axes of the conventional cell."]}, "run_times": {"relaxation_and_ground_state": ["The learned potential PET-MAD, first guess at the structure, which DFT may not use (12 atoms): 11 s on 4 vCPUs (AMD EPYC).", "r²SCAN single point, 3 runs (12 atoms): from 8 s (32 k-points) to 25 s (75 k-points, spin-polarised) on 4 vCPUs (Intel Xeon), summing to 52 s.", "r²SCAN relaxation (12 atoms, 75 k-points, 5 steps): 15 s on 4 vCPUs (Intel Xeon).", "r²SCAN single point with band energies, 3 runs (12 atoms, 75 k-points): from 20 s (bands at 6 k-points) to 24 s (bands at 50 k-points) on 4 vCPUs (Intel Xeon), summing to 67 s.", "r²SCAN+SOC single point with band energies, 2 runs (12 atoms, 32 k-points): 8 s (bands at 10 k-points) and 12 s (with a search for the band edges over many further k-points) on 16 vCPUs (Intel Xeon).", "Together these used 15 vCPU-minutes."]}}